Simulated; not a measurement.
{"material": "amorphous SiO₂/largely crystalline HfO₂ with an oxide layer of 75% Ti and 25% Pm", "family": "dipole layers between amorphous silica and largely crystalline hafnia", "design": {"dopant": "Ti", "codopant": "Pm", "share": 25}, "added_cations_1e14_per_cm2": {"Pm": 1.81, "Ti": 5.44}, "method": "Learned potentials made this structure. NEP89 quenched the two films, and PET-MAD relaxed them, and then, with every mass set to 25 u, melted the middle of the stack at 5000 K, held it at 3200 K for 4.5 ps, cooled it to 1400 K in 9 ps and then to 100 K, and relaxed it. r²SCAN in our DFT code at 500 eV (PAW, Γ point, dipole correction) then relaxed it for up to 12 steps, towards 0.12 eV/Å. Atoms tagged 0 stayed where the potentials put them, and those tagged 2 moved as one body. The undoped stacks' and crystalline oxides' values were calculated beforehand in our DFT code, with the same PAW files. A threshold shift is the vacuum step of a blank, which is the same stack with a layer of HfO₂, less this stack's. The learned potential is poor for open 4f shells, so it melted La in place of Pm, and only the DFT relaxation tells the two apart. There Pm is trivalent, with its 4f electrons held in the core, so their levels are left out of the gap.", "check_against_measurements": "This method missed its check: for six elements, differences between mean shifts were 0.32 V off, where 0.25 was allowed and predicting no change gives 0.44. That supports a large change's direction, and not its size. The other quantities are unchecked. No measured shift was compared for Pm. Measured with Ti alone, in other stacks: about +0.25 V for 1 nm of its oxide (Maeng et al., Applied Physics Letters 96, 082905, 2010).", "limits": "There is no silicon channel, gate metal or fixed charge, and the layer was put at the interface by hand. The potentials have no explicit long-range electrostatics. PET-MAD's energies favour large dipoles more than r²SCAN's do, so it probably exaggerates differences between layers. The slab's free faces can set its gap. The melt's height is fixed by an assumed volume for each oxide, which the added thickness mostly repeats.", "note": "This is one small glass. Its step scatters from glass to glass by 0.6 to 1.2 V, depending on the layer, so only the mean of many is a prediction. A state's shares are as our DFT code divides it among the atoms, and another division would give other shares.", "caution": "Some of these results are doubtful; see the notes after them.", "zero_of_the_shifts": "The blank only adds HfO₂ to HfO₂, which should shift nothing, yet its vacuum step lies 0.26 ± 0.05 V from that of the stack with no layer, for an unknown cause. So the zero of these shifts is unsure by about that much, and those from the blank were mostly more negative than the measured ones. This layer's mean shift is negative from the blank and positive from the stack with no layer, so the calculation doesn't show which way it moves a threshold.", "threshold_shift_of_all_cells_V": {"mean": -0.133, "standard_error": 0.073, "cells": 127, "mean_from_the_stack_with_no_layer": 0.135}, "r2SCAN": {"vacuum_step_hafnia_less_silica_eV": -1.72, "slab_gap_eV": 3.364, "highest_filled_state_shares": {"Si": 0.01, "O": 0.95, "Hf": 0.02, "Ti": 0.01, "Pm": 0.01}, "lowest_empty_state_shares": {"Si": 0.0, "O": 0.21, "Hf": 0.04, "Ti": 0.74, "Pm": 0.0}, "threshold_shift_V": 0.119, "largest_force_left_eV_per_angstrom": 0.116, "dopants": {"Pm": {"effective_coordination_number": 5.48, "oxygen_bond_angstrom": 2.394, "share_of_its_oxygens_on_Si": 0.36, "share_of_its_oxygens_on_Hf": 0.55}, "Ti": {"effective_coordination_number": 4.55, "oxygen_bond_angstrom": 1.889, "share_of_its_oxygens_on_Si": 0.28, "share_of_its_oxygens_on_Hf": 0.68}}, "Si_O_Si_bridges": 43, "oxygens_on_one_Si": 10, "O_O_bonds": 0}, "structure_from_the_learned_potentials": {"cell_angstrom": [10.5, 10.5, 29.0], "elements": "Si Si Si Si O Si O O O O O O O O Si O Si O O O O Si Si O Si O Si Si O Si O Si O O Si O O Si Si O Si O O O Si O Si O O O O O O O O Si O O O Si O O O O O O Si O O O Si O O O O Hf Hf Hf O O Hf O Hf O Hf O O Hf O O Hf Hf O O Hf Hf O O Hf Hf O O O O Hf O O Hf O Hf O O Hf O O O O O O O Hf O O O O Hf Hf O O O O O Hf Hf O O O O O O O O Hf Hf Ti O O Ti O O O Ti O Pm O Ti O Ti O Ti O O Pm O O O O", "tags": "10110101010010101001100110010000001010010001110011011111001011010101111012222222211112211112212111111122111221212121221211121121221112221212222211111111111111111111111", "positions_angstrom": [[5.501, 1.072, 10.514], [0.029, 0.477, 6.286], [2.394, 0.821, 13.092], [1.352, 1.143, 10.009], [0.359, 4.674, 5.647], [9.446, 2.714, 11.035], [9.82, 3.483, 7.669], [8.836, 1.294, 11.543], [0.684, 6.24, 7.857], [6.805, 1.062, 9.52], [0.181, 1.954, 5.635], [3.672, 9.9, 7.938], [0.147, 7.461, 10.02], [10.15, 7.222, 5.658], [4.46, 3.863, 9.592], [7.643, 7.976, 5.736], [10.35, 6.075, 9.221], [6.54, 6.491, 7.534], [8.519, 3.264, 5.366], [4.43, 10.421, 10.249], [6.031, 8.204, 17.751], [5.299, 6.483, 8.546], [2.772, 0.63, 7.337], [2.296, 7.836, 14.577], [7.758, 0.433, 10.711], [7.267, 3.893, 7.588], [9.726, 9.904, 8.807], [1.861, 4.837, 11.052], [4.418, 3.445, 8.037], [9.18, 8.419, 6.162], [9.658, 9.838, 5.487], [4.358, 3.107, 6.467], [4.987, 6.878, 5.455], [2.139, 1.494, 8.565], [9.018, 4.365, 13.689], [1.559, 10.446, 6.495], [2.719, 5.217, 14.824], [0.732, 6.16, 6.227], [6.57, 6.749, 5.946], [5.093, 7.972, 9.222], [3.713, 6.039, 6.118], [9.44, 8.628, 7.782], [3.912, 6.239, 7.722], [4.974, 2.602, 10.524], [3.972, 9.154, 9.348], [1.013, 8.423, 12.227], [8.556, 4.02, 8.543], [9.779, 0.637, 7.731], [6.445, 0.398, 11.762], [8.035, 5.634, 13.318], [2.232, 6.563, 5.725], [0.316, 2.351, 10.27], [5.357, 5.25, 9.636], [9.514, 7.689, 14.226], [8.394, 3.267, 9.938], [7.96, 7.116, 13.987], [7.074, 5.351, 5.295], [8.817, 5.601, 8.866], [9.493, 3.688, 12.29], [9.993, 3.36, 6.058], [0.472, 4.922, 10.185], [2.105, 1.05, 11.473], [3.708, 4.437, 5.77], [0.562, 10.231, 9.701], [3.584, 1.677, 6.378], [2.3, 6.383, 11.25], [7.146, 3.866, 5.964], [2.972, 4.121, 10.126], [2.625, 8.586, 10.014], [8.546, 9.766, 9.925], [1.528, 7.758, 10.867], [5.812, 2.971, 5.733], [9.522, 0.288, 18.092], [0.779, 6.724, 23.652], [7.782, 6.723, 23.645], [4.282, 0.105, 22.174], [6.031, 2.769, 23.275], [7.781, 0.106, 22.176], [6.031, 4.24, 21.882], [9.533, 6.768, 21.689], [9.53, 2.769, 23.281], [1.71, 4.093, 12.463], [0.68, 9.584, 17.872], [6.225, 3.161, 18.096], [9.799, 7.028, 16.225], [6.032, 6.767, 21.689], [9.532, 4.24, 21.891], [4.418, 4.29, 18.326], [9.262, 8.178, 17.809], [4.397, 5.602, 19.963], [4.251, 9.572, 18.238], [7.782, 5.354, 22.172], [7.777, 3.917, 23.702], [0.666, 5.677, 20.0], [0.782, 5.356, 22.177], [7.702, 9.686, 18.13], [4.269, 2.885, 19.852], [7.744, 8.17, 19.752], [0.65, 4.36, 17.82], [2.548, 1.654, 19.565], [1.04, 0.741, 16.531], [4.777, 7.758, 15.468], [2.528, 1.52, 21.692], [2.53, 9.493, 21.891], [9.592, 1.723, 19.596], [0.83, 8.117, 19.351], [2.46, 10.44, 18.426], [0.779, 0.107, 22.178], [6.033, 1.517, 21.692], [6.071, 7.036, 19.63], [2.527, 6.771, 21.694], [0.877, 2.873, 19.258], [4.281, 5.355, 22.173], [3.216, 2.533, 17.602], [4.283, 6.722, 23.647], [4.285, 8.123, 19.709], [9.53, 9.491, 21.886], [4.282, 3.914, 23.7], [4.309, 0.358, 20.024], [6.032, 9.489, 21.885], [6.006, 1.71, 19.608], [7.793, 0.429, 19.936], [7.875, 5.574, 20.049], [0.78, 1.474, 23.652], [8.44, 3.218, 14.654], [9.515, 6.952, 19.562], [2.531, 2.768, 23.278], [6.928, 8.181, 13.471], [7.78, 9.165, 23.702], [0.778, 9.166, 23.703], [0.708, 0.48, 20.088], [2.513, 5.085, 18.372], [2.496, 6.841, 19.472], [2.53, 8.019, 23.279], [4.282, 9.164, 23.701], [0.781, 3.917, 23.705], [1.052, 6.198, 16.631], [7.781, 1.474, 23.651], [2.908, 7.873, 17.589], [4.28, 1.472, 23.646], [2.531, 4.241, 21.888], [9.53, 1.52, 21.695], [6.031, 8.017, 23.275], [9.53, 8.018, 23.275], [2.893, 6.767, 15.944], [9.373, 5.58, 17.906], [9.183, 3.044, 17.884], [1.54, 4.071, 14.322], [1.001, 3.358, 16.128], [0.377, 8.772, 16.033], [7.708, 10.301, 16.177], [0.836, 8.701, 14.005], [3.888, 0.158, 16.208], [5.54, 9.805, 14.416], [7.826, 2.966, 19.992], [7.777, 4.174, 18.628], [6.343, 5.637, 18.125], [2.62, 1.482, 16.153], [5.941, 0.256, 18.17], [5.884, 6.784, 16.476], [4.434, 5.599, 16.61], [10.353, 5.02, 14.388], [9.31, 1.514, 15.868], [2.418, 2.114, 14.22], [7.641, 6.735, 15.634], [3.806, 0.087, 13.245], [1.122, 10.497, 13.782]]}, "structure_after_r2SCAN": {"cell_angstrom": [10.5, 10.5, 29.0], "elements": "Si Si Si Si O Si O O O O O O O O Si O Si O O O O Si Si O Si O Si Si O Si O Si O O Si O O Si Si O Si O O O Si O Si O O O O O O O O Si O O O Si O O O O O O Si O O O Si O O O O Hf Hf Hf O O Hf O Hf O Hf O O Hf O O Hf Hf O O Hf Hf O O Hf Hf O O O O Hf O O Hf O Hf O O Hf O O O O O O O Hf O O O O Hf Hf O O O O O Hf Hf O O O O O O O O Hf Hf Ti O O Ti O O O Ti O Pm O Ti O Ti O Ti O O Pm O O O O", "tags": "10110101010010101001100110010000001010010001110011011111001011010101111012222222211112211112212111111122111221212121221211121121221112221212222211111111111111111111111", "positions_angstrom": [[5.461, 1.063, 10.565], [0.029, 0.477, 6.286], [2.666, 1.091, 12.892], [1.338, 1.169, 9.961], [0.359, 4.674, 5.647], [9.437, 2.736, 11.014], [9.82, 3.483, 7.669], [8.827, 1.323, 11.548], [0.684, 6.24, 7.857], [6.761, 1.062, 9.546], [0.181, 1.954, 5.635], [3.672, 9.9, 7.938], [0.104, 7.469, 10.002], [10.15, 7.222, 5.658], [4.482, 3.872, 9.583], [7.643, 7.976, 5.736], [10.332, 6.084, 9.2], [6.54, 6.491, 7.534], [8.519, 3.264, 5.366], [4.451, 10.364, 10.26], [6.223, 8.432, 17.295], [5.299, 6.483, 8.546], [2.772, 0.63, 7.337], [2.552, 8.036, 14.176], [7.758, 0.454, 10.704], [7.267, 3.893, 7.588], [9.726, 9.904, 8.807], [1.854, 4.875, 10.978], [4.418, 3.445, 8.037], [9.18, 8.419, 6.162], [9.658, 9.838, 5.487], [4.358, 3.107, 6.467], [4.987, 6.878, 5.455], [2.139, 1.494, 8.565], [9.103, 4.646, 13.518], [1.559, 10.446, 6.495], [2.88, 5.399, 14.468], [0.732, 6.16, 6.227], [6.57, 6.749, 5.946], [5.14, 7.973, 9.211], [3.713, 6.039, 6.118], [9.44, 8.628, 7.782], [3.912, 6.239, 7.722], [4.94, 2.6, 10.538], [4.001, 9.131, 9.316], [1.096, 8.723, 11.984], [8.556, 4.02, 8.543], [9.779, 0.637, 7.731], [6.473, 0.428, 11.786], [8.232, 5.918, 12.939], [2.232, 6.563, 5.725], [0.267, 2.339, 10.216], [5.395, 5.246, 9.627], [9.739, 7.971, 13.885], [8.361, 3.28, 9.942], [8.197, 7.413, 13.599], [7.074, 5.351, 5.295], [8.817, 5.601, 8.866], [9.546, 3.717, 12.259], [9.993, 3.36, 6.058], [0.472, 4.917, 10.121], [2.227, 1.218, 11.32], [3.708, 4.437, 5.77], [0.575, 10.235, 9.682], [3.584, 1.677, 6.378], [2.192, 6.424, 11.305], [7.146, 3.866, 5.964], [3.001, 4.223, 10.071], [2.641, 8.481, 9.848], [8.549, 9.79, 9.926], [1.518, 7.797, 10.77], [5.812, 2.971, 5.733], [9.624, 0.596, 17.634], [0.971, 6.966, 23.186], [7.974, 6.966, 23.178], [4.474, 0.347, 21.708], [6.223, 3.012, 22.808], [7.973, 0.349, 21.71], [6.223, 4.482, 21.416], [9.726, 7.011, 21.223], [9.722, 3.011, 22.815], [1.679, 4.028, 12.32], [0.802, 9.899, 17.505], [6.43, 3.378, 17.656], [10.047, 7.217, 15.82], [6.225, 7.01, 21.223], [9.724, 4.482, 21.424], [4.638, 4.523, 17.867], [9.452, 8.462, 17.375], [4.619, 5.832, 19.499], [4.454, 9.77, 17.804], [7.974, 5.597, 21.705], [7.969, 4.159, 23.236], [0.84, 5.898, 19.515], [0.974, 5.599, 21.711], [7.872, 9.932, 17.653], [4.454, 3.118, 19.39], [7.925, 8.418, 19.309], [0.815, 4.639, 17.506], [2.759, 1.892, 19.099], [1.142, 1.001, 16.159], [5.045, 7.953, 14.972], [2.72, 1.762, 21.226], [2.722, 9.735, 21.424], [9.761, 1.982, 19.166], [1.052, 8.343, 18.892], [2.669, 10.695, 17.908], [0.971, 0.349, 21.711], [6.225, 1.759, 21.225], [6.26, 7.277, 19.174], [2.72, 7.013, 21.227], [1.077, 3.094, 18.878], [4.473, 5.598, 21.707], [3.424, 2.706, 17.138], [4.475, 6.964, 23.181], [4.485, 8.353, 19.306], [9.722, 9.734, 21.419], [4.474, 4.157, 23.234], [4.479, 0.592, 19.573], [6.224, 9.731, 21.419], [6.193, 1.945, 19.159], [7.977, 0.67, 19.497], [8.066, 5.829, 19.602], [0.973, 1.717, 23.186], [8.466, 3.645, 14.595], [9.699, 7.237, 19.108], [2.723, 3.011, 22.811], [7.209, 8.503, 13.066], [7.972, 9.408, 23.236], [0.97, 9.409, 23.237], [0.868, 0.662, 19.576], [2.737, 5.25, 17.973], [2.713, 7.057, 19.001], [2.722, 8.262, 22.812], [4.474, 9.406, 23.235], [0.974, 4.159, 23.238], [1.291, 6.416, 16.308], [7.974, 1.716, 23.185], [3.219, 8.015, 17.166], [4.472, 1.715, 23.18], [2.723, 4.484, 21.422], [9.723, 1.762, 21.229], [6.224, 8.26, 22.808], [9.722, 8.26, 22.809], [3.135, 6.962, 15.52], [9.542, 5.848, 17.483], [9.381, 3.312, 17.525], [1.631, 4.265, 14.144], [0.989, 3.586, 15.81], [0.664, 8.951, 15.71], [7.848, 10.603, 15.708], [1.075, 8.967, 13.762], [4.155, 0.205, 15.817], [5.848, 10.042, 14.084], [7.988, 3.22, 19.58], [7.95, 4.436, 18.208], [6.547, 5.855, 17.681], [2.858, 1.512, 15.838], [6.12, 0.481, 17.751], [6.105, 6.997, 16.016], [4.662, 5.8, 16.153], [10.454, 5.34, 14.161], [9.47, 1.89, 15.59], [2.661, 2.344, 14.055], [7.863, 6.998, 15.229], [4.132, 0.49, 12.959], [1.46, 10.73, 13.623]]}, "notes_on_the_results": {"known_limit": "Where our DFT code holds a lanthanide's 4f shell in the core, it uses pslibrary's PAW files with an added f projector. That projector was set by agreement with VASP, so a repeat in VASP isn't wholly independent. "}, "run_times": ["melt and quench of 2 cells with the learned potential PET-MAD, 64 runs (167 atoms): 2,032 to 8,424 s each on 4 vCPUs (AMD EPYC, Intel Xeon).", "r²SCAN relaxation in our DFT code, 128 runs (167 atoms): 123 to 1,285 s each on 16 vCPUs (AMD EPYC, Intel Xeon).", "HSE06 single point in our DFT code, 4 runs (167 atoms): 502 to 1,219 s each on 16 vCPUs (AMD EPYC, Intel Xeon)."]}